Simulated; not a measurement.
{"formula": "Y8FeAg2", "space_group": "C2/m", "property": "relaxed structure and formation energy", "method": {"name": "r²SCAN", "program": "dft", "known_error": "On magnetic metals in our tests, it missed measured formation enthalpies by 0.08 eV per atom and volumes by 2% on average. Its competing phases and elements may have used any of our builds. Put on one zero, their energies agreed within 0.13 meV per atom in nine of ten, but about one magnetic run in fifty ended in another state."}, "notes": ["A learned potential took the relaxation's first steps, and DFT finished it. No distortion of lower symmetry was looked for, except any that an order of spins or orbitals brings, so the crystal may be unstable against one.", "The hull is built from a list of measured and predicted phases of these elements, in the same method. Most of those were relaxed by a learned potential and then loosely by DFT, which in a few left the potential's cell as it was.", "In our tests the cohesive energies of 22 transition metals missed by 0.4 eV per atom on average, and a compound carries its elements' errors in proportion.", "The states at the Fermi level are averaged over about 0.1 eV.", "A label such as Y1 counts that element's sites, in the structure's order.", "The formation energy is relative to hcp Y (ferromagnetic in r²SCAN, unlike the real metal; the moments lower that metal by about 40 meV per Y atom), ferromagnetic bcc Fe and fcc Ag.", "Our list of phases has no other structure of this formula, so none was compared.", "r²SCAN puts the magnetic metals Cr, Fe and Co too low in energy beside many of their compounds, so one that has been made can seem unstable, most of all where that element is among its competing phases. In our tests, the formation energies of CoSb, Co₂P, Zr₂Co, HfCo₂, FeGe, FeSi and Cr₃Si lay about 0.1 to 0.2 eV per atom above measured ones, but those of Pt's alloys with Cr or Fe (CrPt₃, FePt, FePt₃ and Fe₃Pt) lay about as far below.", "r²SCAN can give a metal moments that are too large, or that the real one lacks, and can choose the wrong order."], "structure": {"cell": {"a": 17.591, "b": 5.249, "c": 6.933, "beta": 109.01}, "sites": [["Y", "4i", 0.0915, 0, 0.4401], ["Y", "4i", 0.1645, 0, 0.9685], ["Y", "4i", 0.304, 0, 0.6929], ["Y", "4i", 0.4706, 0, 0.2108], ["Fe", "2a", 0, 0, 0], ["Ag", "4i", 0.3171, 0, 0.29]], "relaxed_in": "r²SCAN", "before_relaxation": {"source": "a guess, made by putting other elements into a known structure and scaling its cell", "space_group": "C2/m", "cell": {"a": 17.157, "b": 5.25, "c": 6.94, "beta": 109.68}, "sites": [["Y", "4i", 0.0949, 0, 0.4304], ["Y", "4i", 0.16, 0, 0.9579], ["Y", "4i", 0.3074, 0, 0.716], ["Y", "4i", 0.4749, 0, 0.2073], ["Fe", "2a", 0, 0, 0], ["Ag", "4i", 0.3177, 0, 0.3027]]}}, "values": {"formation_energy_eV_per_atom": -0.053, "energy_above_hull_meV_per_atom": 70, "cohesive_energy_eV_per_atom": 4.0, "band_gap_eV": 0.0, "states_at_fermi_level_per_eV_per_atom": 0.69, "unenhanced_sommerfeld_coefficient_mJ_per_K2_per_mol_of_atoms": 1.62, "density_g_per_cm3": 5.39, "volume_Å3_per_atom": 27.51, "magnetic_order": "antiferromagnetic", "kind_of_order_is_decided_in_this_method": true, "net_moment_μB_per_formula_unit": 0.0, "dimensions_of_bonding": 3, "is_polar": false, "nearest_neighbours_Å": {"Y–Ag": 2.88, "Y–Fe": 2.95}, "neighbours": {"Y1": "1 Fe at 2.95 Å, 2 Ag at 3.32 Å and 7 Y at 3.43 to 3.58 Å", "Y2": "3 Ag (1 at 2.88 and 2 at 3.25 Å), 1 Fe at 2.97 Å and 6 Y at 3.44 to 3.57 Å", "Y3": "3 Ag (1 at 2.88 and 2 at 3.41 Å) and 10 Y at 3.44 to 3.82 Å", "Y4": "1 Ag at 2.92 Å, 2 Fe at 3.13 Å and 8 Y at 3.40 to 3.82 Å", "Fe": "8 Y (2 at 2.95, 2 at 2.97 and 4 at 3.13 Å) [cube]", "Ag": "9 Y at 2.88 to 3.41 Å"}, "lowest_mixture_of_other_formulas": [{"formula": "Y2Ag", "space_group": "Pnma", "share_of_atoms": 0.545, "formation_energy_eV_per_atom": -0.221, "structure_is_by_analogy": true}, {"formula": "Y", "share_of_atoms": 0.34}, {"formula": "Y6Fe23", "space_group": "Fm-3m", "share_of_atoms": 0.115, "formation_energy_eV_per_atom": -0.017, "structure_is_from": "the Materials Project"}], "energy_above_that_mixture_meV_per_atom": 70}, "run_times": {"relaxation_and_ground_state": ["The learned potential PET-OMat, first guess at the structure, which DFT may not use (11 atoms): 10 s on 4 vCPUs (AMD EPYC).", "r²SCAN single point, 2 runs (11 atoms): 15 s (135 k-points, light settings) and 26 s (36 k-points, spin-polarised) on 4 vCPUs (AMD EPYC).", "r²SCAN single point, 12 runs (spin-polarised): from 18 s (11 atoms, 120 k-points, light settings) to 3.1 min (22 atoms, 192 k-points) on 16 vCPUs (AMD EPYC), summing to 11 min.", "r²SCAN relaxation, 2 runs (spin-polarised): 85 s (11 atoms, 144 k-points, 10 steps) and 2.1 min (22 atoms, 80 k-points, 4 steps) on 16 vCPUs (AMD EPYC).", "r²SCAN single point with band energies (22 atoms, 192 k-points, bands at 245 k-points, spin-polarised): 5.8 min on 16 vCPUs (AMD EPYC).", "Together these used 5.5 vCPU-hours."]}}